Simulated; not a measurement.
{"formula": "FeCo4Pt", "space_group": "P6/mmm", "property": "magnetic ground state among collinear orders", "method": {"name": "r²SCAN", "program": "dft", "known_error": "On metals of V to Ni other than oxides and halides in our tests, it told rightly whether a magnet has a net moment or is an antiferromagnet in 82 of 96, made strong magnets' net moments 14% too large on average, and gave moments to 13 of 22 that have no magnetic order. Its competing phases and elements may have used any of our builds. Put on one zero, their energies agreed within 0.13 meV per atom in nine of ten, but about one magnetic run in fifty ended in another state."}, "notes": ["The moments are spins alone, and a site's is that within a sphere whose radius is about 0.4 of its atom's shortest bond.", "The values with spin–orbit coupling rest on a further run, with no atom moved and the spins started along c. All the others leave it out.", "Moments that are too large can reverse the polarisation's sign, as they do in iron.", "r²SCAN puts the magnetic metals Cr, Fe and Co too low in energy beside many of their compounds, so one that has been made can seem unstable, most of all where that element is among its competing phases.", "In our tests r²SCAN made most magnetic metals' net moments too large, a few by over half. A weak moment can be several times too large, and even a large one may not be real."], "caution": "Some of these results are doubtful; see the notes after them.", "structure": {"cell": {"a": 4.051, "c": 5.04}, "sites": [["Fe", "1a", 0, 0, 0], ["Co", "4h", "1/3", "2/3", 0.2328], ["Pt", "1b", 0, 0, 0.5]], "relaxed_in": "r²SCAN", "starting_structure": "a calculated one from the Alexandria database"}, "values": {"magnetic_order": "ferromagnetic", "kind_of_order_is_decided_in_this_method": true, "net_moment_μB_per_formula_unit": 10.78, "magnetisation_T": 1.75, "site_moments_μB": {"Fe": 3.06, "Co": 2.01, "Pt": 0.33}, "spin_polarisation_at_fermi_level_percent": -60, "with_spin_orbit": {"sizes_of_spin_moments_μB": {"Fe": 3.06, "Co": 2.01, "Pt": 0.33}, "net_spin_moment_μB_per_formula_unit": 10.77}, "without_it_on_the_same_k_points": {"sizes_of_spin_moments_μB": {"Fe": 3.06, "Co": 2.01, "Pt": 0.33}, "net_spin_moment_μB_per_formula_unit": 10.79}, "list_of_orders": [{"order": "parallel spins", "energy_meV_per_magnetic_atom": 0}, {"order": "spins opposed in none of the Co–Co pairs at 2.34 Å, none of the Co–Fe pairs at 2.62 Å and all of the Co–Co pairs at 2.70 Å", "energy_meV_per_magnetic_atom": 47}, {"order": "spins opposed in 1/4 of the Co–Co pairs at 2.34 Å, 1/3 of the Co–Fe pairs at 2.62 Å and none of the Co–Co pairs at 2.70 Å", "energy_meV_per_magnetic_atom": 197}, {"order": "Co opposed to Fe (spins opposed in none of the Co–Co pairs at 2.34 Å, all of the Co–Fe pairs at 2.62 Å and none of the Co–Co pairs at 2.70 Å)", "energy_meV_per_magnetic_atom": 293}, {"order": "spins opposed in all of the Co–Co pairs at 2.34 Å, half of the Co–Fe pairs at 2.62 Å and none of the Co–Co pairs at 2.70 Å", "energy_meV_per_magnetic_atom": 392}]}, "ground_state": {"method": "r²SCAN", "program": "dft", "energy_above_hull_meV_per_atom": 94}, "notes_on_the_results": {"notes": ["By their coarse meshes of k-points, the list's energies can be several meV off.", "The polarisation is averaged over about 0.1 eV, and is negative since it favours the minority spin.", "This is the lowest state found from 15 collinear starts. The list's distances and energies, per Fe or Co atom, are from rougher runs with fewer k-points, on the structure relaxed from parallel spins. With the two compared states relaxed and with the full k-points, the best other state lies 45 meV per Fe or Co atom higher. The list leaves out further states, from +242 up."]}}